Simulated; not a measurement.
{"property": "core-level binding energies and their shifts (XPS)", "surface": "Mo(110), with half a layer of O in threefold hollows (2×1)", "species": "GaMe3 (trimethylgallium), after a reaction on the surface. It is split into C2H6Ga (bonded to the surface's O) and CH3 (bonded to the surface's Mo). Within the adsorbate 1 Ga–C bond opened.", "structure_from": "r²SCAN+rVV10 in our DFT code relaxed it, after a search with a learned potential. That search was for the whole adsorbate and met this product on the way, so other products may lie lower, and the barrier to it wasn't calculated. In that functional it lies at -1.92 eV from the clean slab and the free adsorbate.", "series": ["Core levels of the products of the adsorption of the compounds MMe3 on Mo(110), with half a layer of O in threefold hollows (2×1), changing the central atom M", "Core levels of the products of the adsorption of GaMe3 on metals with adsorbed O, changing the metal, with its usual cover of O", "Core levels of the products of the adsorption of GaMe3 on the metals, nitrides and oxides that meet in selective deposition, changing the surface"], "slab": "The slab was cut from the bulk crystal, with 4 atomic layers. The lowest 2 are held at the bulk's places. Here its cell has 64 Mo, 8 O, Ga, 3 C and 9 H in all, on 1.12 nm², which makes 0.89 of the added species per nm². The pattern of O is borrowed from W(110).", "definition": "A binding energy is the energy that takes one electron out of that atom's core shell, with the other electrons relaxed and the nuclei held, as in the main line of an X-ray photoelectron spectrum (XPS). It counts from the Fermi level. For a shift from a gas, the clean face's work function is added. A shift is this line less the other, so that a positive one is a higher binding energy. Its initial-state part is the change in the depth of the shell's Kohn–Sham level without a hole, and its final-state part is the rest, which is negative where the hole is better screened. Satellites, multiplets and vibrations are left out.", "method": "Plane-wave PAW DFT in VASP 6.6.1, in r²SCAN, RPBE and PBEsol, all on that one structure, with a cutoff of 450 eV, real-space projectors, Gaussian smearing of 0.15 eV, a Γ-centred 3×3 mesh, and the Coulomb kernel cut off across the vacuum. The PAW files are Mo_sv, O, Ga_d, C and H. Each energy is the difference of two self-consistent total energies, with and without the hole (ΔSCF). The hole is spherical and has no spin, and the rest of the core is frozen. The runs have no spin. The electron goes to the Fermi level. Our own classical correction, for a charge and its mirror image with the calculated dipole, takes out the repulsion of the hole's periodic images. Charges are Bader's, from critic2, and count the hole's own. They're only a rough guide to a shift, since a hole makes its atom's basin swell, and the border between two atoms of one element moves easily. So a species' gain of Bader electrons overstates what the hole draws from the slab, most of all where its atom is bonded to the surface. A bond here is a distance within about 0.4 Å of the sum of two covalent radii.", "scale": "The calculation gives only differences, so each functional is made to match one measured line of each element, which no shift depends on: Ga 2p3/2 at 1116.4 eV from the Fermi level in gallium (as given by the X-Ray Data Booklet); C 1s at 290.84 eV in CH4 gas (as given by Wang and Chong, 2025); Mo 3d5/2 at 227.9 eV from the Fermi level in molybdenum (as given by the X-Ray Data Booklet); O 1s at 539.9 eV in H2O gas (as given by Ozaki et al., 2016).", "known_errors": "Our lab check was on faces of metals, clean and with atoms or small molecules. r²SCAN missed 19 measured shifts of the substrate's own top atoms by 0.07 eV on average, or 20% of their mean size (RPBE by 0.06 eV and PBEsol by 0.06 eV), and by 0.1 at most, and had the right sign in 15 of the 15 of 0.2 eV or more. It missed 34 binding energies by 0.20 eV on average, or 0.05% (RPBE by 0.26 eV and PBEsol by 0.27 eV), and by 0.7 at most. In a change of those from one species or surface to another it missed by 0.29 eV, or 23% of the changes' mean size. That met our own marks. It had no case like this one, with such a species on this sort of substrate, so these values' errors may be larger. The scale of Ga is set in a metallic crystal, and carries over to other materials less well. On such scales r²SCAN's binding energies of gases were off from measurements by -0.1 to +0.1 eV for Sn, -1.2 to -0.3 eV for Ti, -1.1 to -0.3 eV for Cr, +0.3 to +0.4 eV for Fe and +0.2 to +0.9 eV for Co (at most 0.3%), and no other element was tested. A distance between such a line and another element's has that error too, and shifts between like compounds should be surer. On the molecules by which we chose the PAW files, r²SCAN's shifts differed on average from those of all-electron PySCF, whose whole core relaxes, by 0.04 eV for Ga (2%; 4 molecules; 0.29 eV in the final-state part alone), 0.05 eV for C (1%; 10 molecules; 0.03 eV in the final-state part alone), 0.17 eV for Mo (3%; 4 molecules; 0.04 eV in the final-state part alone) and 0.03 eV for O (2%; 8 molecules; 0.05 eV in the final-state part alone). In tests on Al, Cu or Ru, a line moved by 0.02 eV on average and 0.07 at most with the holes twice as far apart, at the same coverage (6 holes, in PBEsol); by 0.01 eV on average and 0.02 at most with a finer k-mesh (6 holes, in PBEsol); by 0.04 eV on average and 0.14 at most with a cutoff of 600 eV and exact projectors (6 holes, in r²SCAN). At the top of a tall species the holes' distance moved one by 0.11 eV. No thicker slab of a metal was tested. No shift of a surface species from a free molecule was checked against measurements, and such a one also has the error of the face's vacuum level. The lines are for this coverage, and include the field of the species in the other cells. In three PBEsol tests outside metals, a quarter of the coverage moved a line by 0.14 to 0.37 eV, or 14 to 27% of the species' change to the vacuum level. A line also depends on its structure: bonds 0.02 Å shorter moved one molecule's Hf 4f by 0.22 eV.", "substrate": {"about": "Its own lines are of a hole in a supercell of 64 atoms of the bulk crystal, at the slab's calculated lattice. The scales' crystals have lattices of their own, so even a pure metal's line can differ a little from the one that sets its scale.", "binding_energy_eV": {"Mo 3d5/2": {"r²SCAN": 227.9, "RPBE": 227.9, "PBEsol": 227.9}}, "clean_face's_work_function_eV": {"r²SCAN": 5.09, "RPBE": 4.9, "PBEsol": 5.16}, "work_function_with_the_species_in_r²SCAN_eV": 4.31}, "lines": [{"line": "Ga 2p3/2", "atom": "Ga1", "which_is": "Ga in C2H6Ga, bonded to 2 C, and to 2 O of the surface", "atoms_like_it_with_itself": 1, "bond_lengths_ang": {"C": [1.95, 1.95], "surface O": [2.02, 2.02]}, "height_over_the_clean_face's_outermost_heavy_atom_ang": 1.7, "binding_energy_eV": {"r²SCAN": 1117.45, "RPBE": 1117.37, "PBEsol": 1117.3}, "shifts": [{"from": "free GaMe3's Ga bonded to 3 C", "eV": {"r²SCAN": -0.62, "RPBE": -0.73, "PBEsol": -0.62}, "initial-state_part_in_r²SCAN_eV": 1.28, "final-state_part_in_r²SCAN_eV": -1.9}], "in_r²SCAN": {"bader_charge_without_and_with_the_hole_e": [1.45, 1.74], "species'_gain_of_bader_electrons_with_the_hole": 0.46, "correction_for_the_hole's_images_already_included_eV": -0.07}}, {"line": "C 1s", "atom": "C2", "which_is": "C in CH3, bonded to 3 H, and to 3 Mo of the surface", "atoms_like_it_with_itself": 1, "bond_lengths_ang": {"H": [1.1, 1.1, 1.11], "surface Mo": [2.28, 2.44, 2.66]}, "height_over_the_clean_face's_outermost_heavy_atom_ang": 0.7, "binding_energy_eV": {"r²SCAN": 283.76, "RPBE": 283.85, "PBEsol": 283.91}, "shifts": [{"from": "free GaMe3's C bonded to 3 H and Ga", "eV": {"r²SCAN": -0.72, "RPBE": -0.81, "PBEsol": -0.61}, "initial-state_part_in_r²SCAN_eV": 2.13, "final-state_part_in_r²SCAN_eV": -2.85}], "in_r²SCAN": {"bader_charge_without_and_with_the_hole_e": [-0.55, -1.25], "species'_gain_of_bader_electrons_with_the_hole": 0.56, "correction_for_the_hole's_images_already_included_eV": -0.01}}, {"line": "C 1s", "atom": "C3", "which_is": "C in C2H6Ga, bonded to 3 H and Ga", "atoms_like_it_with_itself": 2, "bond_lengths_ang": {"H": [1.09, 1.09, 1.09], "Ga": [1.95]}, "height_over_the_clean_face's_outermost_heavy_atom_ang": 2.3, "binding_energy_eV": {"r²SCAN": 283.91, "RPBE": 283.98, "PBEsol": 283.94}, "shifts": [{"from": "free GaMe3's C bonded to 3 H and Ga", "eV": {"r²SCAN": -0.58, "RPBE": -0.67, "PBEsol": -0.58}, "initial-state_part_in_r²SCAN_eV": 1.26, "final-state_part_in_r²SCAN_eV": -1.84}], "in_r²SCAN": {"bader_charge_without_and_with_the_hole_e": [-0.41, -1.25], "species'_gain_of_bader_electrons_with_the_hole": 0.32, "correction_for_the_hole's_images_already_included_eV": -0.14}}, {"line": "Mo 3d5/2", "atom": "Mo4", "which_is": "surface Mo bonded to 2 O and 10 Mo, and to C of the species", "atoms_like_it_with_itself": 1, "bond_lengths_ang": {"O": [2.05, 2.18], "Mo": "2.61 to 3.19", "species C": [2.44]}, "height_over_the_clean_face's_outermost_heavy_atom_ang": -1.1, "binding_energy_eV": {"r²SCAN": 228.36, "RPBE": 228.31, "PBEsol": 228.32}, "shifts": [{"from": "the substrate's own line", "eV": {"r²SCAN": 0.46, "RPBE": 0.42, "PBEsol": 0.42}, "initial-state_part_in_r²SCAN_eV": 0.58, "final-state_part_in_r²SCAN_eV": -0.12}], "in_r²SCAN": {"bader_charge_without_and_with_the_hole_e": [0.7, 0.24], "correction_for_the_hole's_images_already_included_eV": 0.0}}, {"line": "O 1s", "atom": "O5", "which_is": "surface O bonded to 3 Mo, and to Ga of the species", "atoms_like_it_with_itself": 2, "bond_lengths_ang": {"Mo": [2.08, 2.12, 2.18], "species Ga": [2.02]}, "height_over_the_clean_face's_outermost_heavy_atom_ang": 0.2, "binding_energy_eV": {"r²SCAN": 530.65, "RPBE": 530.69, "PBEsol": 530.92}, "in_r²SCAN": {"bader_charge_without_and_with_the_hole_e": [-1.21, -0.81], "range_of_the_like_atoms'_initial-state_shifts_from_this_one_eV": [0.0, 0.12], "correction_for_the_hole's_images_already_included_eV": -0.01}}, {"line": "Mo 3d5/2", "atom": "Mo6", "which_is": "surface Mo bonded to O and 10 Mo, and to C of the species", "atoms_like_it_with_itself": 2, "bond_lengths_ang": {"O": [2.08], "Mo": "2.61 to 3.21", "species C": [2.28]}, "height_over_the_clean_face's_outermost_heavy_atom_ang": -1.1, "binding_energy_eV": {"r²SCAN": 228.16, "RPBE": 228.11, "PBEsol": 228.11}, "shifts": [{"from": "the substrate's own line", "eV": {"r²SCAN": 0.26, "RPBE": 0.22, "PBEsol": 0.21}, "initial-state_part_in_r²SCAN_eV": 0.35, "final-state_part_in_r²SCAN_eV": -0.09}], "in_r²SCAN": {"bader_charge_without_and_with_the_hole_e": [0.57, 0.12], "correction_for_the_hole's_images_already_included_eV": 0.0}}], "agreement_of_the_functionals": {"shifts_whose_sign_they_agree_on": 5, "shifts_whose_sign_they_disagree_on": 0, "their_mean_span": "0.10 eV, or 19% of the shifts' mean size"}, "clean_face's_top_atoms'_binding_energies_in_r²SCAN_eV": ["O bonded to 3 Mo, 0.0 Å deep: 530.12", "Mo bonded to 2 O and 10 Mo, 1.1 Å deep: 228.29", "Mo bonded to O and 10 Mo, 1.2 Å deep: 228.05", "Mo bonded to 14 Mo, 3.4 Å deep: 228.01"], "structure": {"about": "In Å, with z along the outward normal. The atoms with lines are numbered, and the rest of the species and the slab's nearest atoms follow.", "cell_ang": [[10.891, 0.0, 0.0], [-3.63, 10.268, 0.0], [0.0, 0.0, 22.0]], "atoms": ["Ga1 0.00 0.00 0.00", "C2 1.62 3.79 -0.94", "C3 -1.73 -0.62 0.64", "Mo4 0.16 3.03 -2.73", "O5 -0.33 1.29 -1.52", "Mo6 2.77 3.08 -2.78", "H -1.79 -0.56 1.73", "H -1.90 -1.66 0.34", "H -2.55 -0.02 0.22", "H 1.74 4.84 -0.63", "H 2.37 3.23 -0.37", "H 0.65 3.49 -0.52", "C 1.65 0.51 0.89", "H 1.49 1.39 1.52", "H 2.00 -0.30 1.53", "H 2.44 0.74 0.17", "O 0.54 -1.16 -1.57", "O -1.30 3.98 -1.66", "Mo 1.06 0.47 -2.84", "O 4.28 3.97 -1.66", "Mo -1.79 0.60 -2.90", "Mo 1.82 5.67 -2.81", "O 3.30 6.54 -1.67", "Mo 3.67 0.59 -2.85", "Mo 3.77 4.34 -4.99", "Mo 1.94 1.79 -5.04", "Mo -0.79 5.60 -2.80", "Mo -0.78 1.76 -5.02", "Mo 1.04 4.34 -5.03", "Mo -2.67 3.14 -2.87", "Mo 5.62 3.02 -2.81", "O 5.11 1.38 -1.67", "Mo 4.70 5.58 -2.80", "Mo -1.67 4.34 -5.01", "Mo 4.68 1.78 -5.00", "O -4.90 -1.19 -1.68", "Mo 6.38 8.27 -2.86", "Mo 3.80 8.14 -2.80", "Mo -4.37 0.44 -2.81"]}, "run_times": ["the ground state of a slab in VASP, in PBEsol and then RPBE and then r²SCAN (85 atoms): 3,331 s on 16 vCPUs (AMD EPYC).", "a core hole of a slab in VASP, in PBEsol and then RPBE and then r²SCAN, 6 runs (85 atoms): 2,298 to 3,356 s each on 16 vCPUs (AMD EPYC, Intel Xeon)."]}